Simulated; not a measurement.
{"formula": "K3Ce2HgS6", "space_group": "C2/m", "property": "orbital make-up of the electronic states", "method": {"name": "r²SCAN+rVV10, with Löwdin's projections of the states", "program": "our DFT code", "known_error": "In our tests on 61 crystals, our DFT code and VASP agreed within 0.05 eV on a centre and 1 point on a share nine times in ten, but another choice of orbitals often changes a share by 10 to 60% of itself, and typically moves a centre by 0.1 eV, or by 0.3 for an early metal's d and 0.7 for a metal's p."}, "notes": ["Our DFT code projects the states on free atoms' orbitals, made orthogonal by Löwdin's method, and our own script averages over energy, so counts and shares are approximate.", "A shell's centre is the mean energy of the middle 80% of its filled states, over all its element's atoms, and its marks are the means around their 10% and 90% points. Its count includes its share of the bonds, so a formally empty shell has one too.", "Energies are from the Fermi level, and states are counted down to −12 eV, or −17 for K 3p, Ce 5d, Hg 5d and S 3p. A shell may have gaps between its marks, so its centre is a mean and needn't be a level. Weight in a distant band can pull a mark far out, and the centre too.", "Densities of states are of both spins, and are converged to about 5%, except beside narrow peaks and in dips. Those at the Fermi level are averaged over about 0.1 eV, so beside a steep edge they take in its tail.", "The empty d shell of K isn't projected on, though those of Ca, Sr and Ba are. So the other atoms' figures take in part of that weight, and can read up to about a fifth higher than they would beside one of those three.", "Most metals' empty p shells aren't projected on, so their neighbours' counts and shares take in part of that weight.", "The d shell of Ce is wide enough to take in part of the neighbours' states, so its weight in the filled states and at the Fermi level can be too high.", "These states are calculated without spin–orbit coupling, which would split Ce 4f and Hg 5d.", "The remaining notes are on the crystal's structure and ground state.", "r²SCAN leaves the 4f electron of trivalent Ce at the Fermi level, which can make an insulator a metal. A partly filled 4f shell has several states in r²SCAN, and a calculation can end in one that is up to 0.1 eV per atom above the lowest.", "r²SCAN+rVV10 can give a metal moments that are too large, or that the real one lacks, and can choose the wrong order."], "caution": "The crystal's structure or ground state is in some doubt; see the notes after the results.", "structure": {"cell": {"a": 6.973, "b": 12.666, "c": 7.568, "beta": 106.57}, "sites": [["K", "2a", 0, 0, 0], ["K", "4g", 0, 0.3426, 0], ["Ce", "4h", 0, 0.1704, 0.5], ["Hg", "2d", 0, 0.5, 0.5], ["S", "4i", 0.2505, 0, 0.689], ["S", "8j", 0.2505, 0.1801, 0.2812]], "relaxed_in": "r²SCAN+rVV10", "starting_structure": "a calculated one from the Alexandria database"}, "values": {"filled_shells": {"K 3p": {"electrons_per_atom": 6.0, "centre_eV": -13.82, "lower_mark_eV": -14.2, "upper_mark_eV": -13.4}, "Ce 5d": {"electrons_per_atom": 2.0, "centre_eV": null, "lower_mark_eV": null, "upper_mark_eV": -2.0}, "Ce 4f": {"electrons_per_atom": 1.1, "centre_eV": -0.89, "lower_mark_eV": -2.3, "upper_mark_eV": 0.0}, "Hg 5d": {"electrons_per_atom": 9.9, "centre_eV": -6.84, "lower_mark_eV": -7.1, "upper_mark_eV": -6.2}, "S 3p": {"electrons_per_atom": 4.8, "centre_eV": -2.38, "lower_mark_eV": -3.7, "upper_mark_eV": -1.4}}, "states_at_the_fermi_level_per_eV_per_atom": 0.89, "mean_states_per_eV_per_atom_in_ranges_from_the_fermi_level": {"−1.5 to 0 eV": 0.31, "−0.3 to 0 eV": 0.28, "0 to 0.3 eV": 0.28, "0 to 1.5 eV": 1.37}, "shares_at_the_fermi_level_percent": {"Ce 4f": 99}, "states_at_the_fermi_level_per_eV_per_atom_of_its_element": {"Ce 5d": 0.005, "Ce 4f": 5.34, "Hg 5d": 0.001, "S 3p": 0.005}}, "ground_state": {"method": "r²SCAN+rVV10", "program": "our DFT code", "energy_above_hull_meV_per_atom": 40, "magnetic_order": "antiferromagnetic", "kind_of_order_is_decided_in_this_method": false}, "notes_on_the_results": {"notes": ["Part of Ce 5d lies far down, among the s bands, which pull its lower mark down to −12.1 eV, and can pull its centre too, which comes out at −4.01 eV, so neither is given as a value.", "Within 1.5 eV of the Fermi level the density of states, per eV and atom and averaged over about 0.1 eV, is highest (4.41) at +1.20 eV. It stays above half of that from +1.02 to +1.38 eV. Unaveraged, it is under 0.002, as in a gap or a very light band, from about −1.08 to −0.07 eV.", "The remaining notes are on the crystal's structure and ground state.", "The magnetic order is undecided, since the states that were compared may fill their orbitals differently.", "The ground state's Fermi level lies less than 0.1 eV above a gap of about 1.0 eV, with 2 electrons between them for every 24 atoms, and less than 0.1 eV below a gap of about 0.6 eV, with 2 holes between them for every 24 atoms."]}, "run_times": {"this_property": ["Our DFT code, r²SCAN+rVV10 single point with density of states (24 atoms, 75 k-points, 486-point k-mesh for the density of states, spin-polarised): 2.8 min on 16 vCPUs (AMD EPYC)."]}}